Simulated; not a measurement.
{"formula": "Nb2WCr", "space_group": "P4/mmm", "property": "relaxed structure and formation energy", "method": {"name": "r²SCAN", "program": "dft", "known_error": "On magnetic metals in our tests, it missed measured formation enthalpies by 0.08 eV per atom and volumes by 2% on average. Its competing phases and elements may have used any of our builds. Put on one zero, their energies agreed within 0.13 meV per atom in nine of ten, but about one magnetic run in fifty ended in another state."}, "notes": ["A learned potential took the relaxation's first steps, and DFT finished it. No distortion of lower symmetry was looked for, except any that an order of spins or orbitals brings, so the crystal may be unstable against one.", "The values with spin–orbit coupling rest on a further run, with no atom moved and the spins started along c. All the others leave it out.", "The hull is built from a list of measured and predicted phases of these elements, in the same method. Most of those were relaxed by a learned potential and then loosely by DFT, which in a few left the potential's cell as it was.", "In our tests the cohesive energies of 22 transition metals missed by 0.4 eV per atom on average, and a compound carries its elements' errors in proportion.", "The states at the Fermi level are averaged over about 0.1 eV.", "The formation energy is relative to bcc Nb, bcc W and antiferromagnetic bcc Cr.", "Our list of phases has no other structure of this formula, so none was compared.", "r²SCAN puts the magnetic metals Cr, Fe and Co too low in energy beside many of their compounds, so one that has been made can seem unstable, most of all where that element is among its competing phases. In our tests, the formation energies of CoSb, Co₂P, Zr₂Co, HfCo₂, FeGe, FeSi and Cr₃Si lay about 0.1 to 0.2 eV per atom above measured ones, but those of Pt's alloys with Cr or Fe (CrPt₃, FePt, FePt₃ and Fe₃Pt) lay about as far below.", "r²SCAN can give a metal moments that are too large, or that the real one lacks, and can choose the wrong order."], "values": {"formation_energy_eV_per_atom": 0.094, "energy_above_hull_meV_per_atom": 124, "cohesive_energy_eV_per_atom": 5.99, "band_gap_eV": 0.0, "states_at_fermi_level_per_eV_per_atom": 0.86, "unenhanced_sommerfeld_coefficient_mJ_per_K2_per_mol_of_atoms": 2.02, "density_g_per_cm3": 10.98, "volume_Å3_per_atom": 15.95, "magnetic_order": "antiferromagnetic", "kind_of_order_is_decided_in_this_method": true, "net_moment_μB_per_formula_unit": 0.0, "formation_energy_with_spin_orbit_eV_per_atom": 0.1, "band_gap_with_spin_orbit_eV": 0.0, "states_at_fermi_level_with_spin_orbit_per_eV_per_atom": 0.8, "dimensions_of_bonding": 3, "is_polar": false, "nearest_neighbours_Å": {"Nb–Cr": 2.72, "Nb–W": 2.77}, "neighbours": {"Nb": "4 Cr at 2.72 Å, 4 W at 2.77 Å and 6 Nb (1 at 3.09, 4 at 3.17 and 1 at 3.26 Å)", "W": "8 Nb at 2.77 Å, 4 W at 3.17 Å and 2 Cr at 3.17 Å", "Cr": "8 Nb at 2.72 Å, 4 Cr at 3.17 Å and 2 W at 3.17 Å"}, "lowest_mixture_of_other_formulas": [{"formula": "NbW", "space_group": "Fd-3m", "share_of_atoms": 0.5, "formation_energy_eV_per_atom": -0.058, "structure_is_from": "OQMD"}, {"formula": "Cr", "share_of_atoms": 0.25}, {"formula": "Nb", "share_of_atoms": 0.25}], "energy_above_that_mixture_meV_per_atom": 124}, "structure": {"cell": {"a": 3.17, "c": 6.347}, "sites": [["Nb", "2g", 0, 0, 0.2566], ["W", "1c", 0.5, 0.5, 0], ["Cr", "1d", 0.5, 0.5, 0.5]], "relaxed_in": "r²SCAN", "before_relaxation": {"source": "a calculated one from the Alexandria database", "space_group": "P4/mmm", "cell": {"a": 3.183, "c": 6.353}, "sites": [["Nb", "2g", 0, 0, 0.2586], ["W", "1c", 0.5, 0.5, 0], ["Cr", "1d", 0.5, 0.5, 0.5]]}}, "run_times": {"relaxation_and_ground_state": ["The learned potential PET-OMat, first guess at the structure, which DFT may not use (4 atoms): 9 s on 4 vCPUs (Intel Xeon).", "r²SCAN single point, 12 runs: from 5 s (4 atoms, 486 k-points, light settings) to 28 s (8 atoms, 676 k-points, spin-polarised) on 4 vCPUs, summing to 2.6 min.", "r²SCAN single point (8 atoms, 1,734 k-points, spin-polarised): 19 s on 16 vCPUs (AMD EPYC).", "r²SCAN relaxation, 5 runs (4 atoms, spin-polarised): from 16 s (576 k-points, 6 steps) to 21 s (576 k-points, 5 steps) on 4 vCPUs (AMD EPYC), summing to 96 s.", "r²SCAN relaxation, 6 runs (spin-polarised): from 14 s (8 atoms, 256 k-points, 6 steps) to 27 s (4 atoms, 3,150 k-points, 7 steps) on 16 vCPUs, summing to 2.0 min.", "r²SCAN single point, 4 runs (spin-polarised, light settings): from 13 s (4 atoms, 432 k-points) to 55 s (8 atoms, 256 k-points) on 4 vCPUs, summing to 1.7 min.", "r²SCAN single point (16 atoms, 128 k-points, spin-polarised, light settings): 28 s on 16 vCPUs (AMD EPYC).", "r²SCAN single point with band energies (8 atoms, 1,734 k-points, bands at 202 k-points, spin-polarised): 24 s on 16 vCPUs (AMD EPYC).", "r²SCAN single point with density of states (8 atoms, 243 k-points, 1,944-point k-mesh for the density of states, spin-polarised): 8 s on 16 vCPUs (AMD EPYC).", "r²SCAN+SOC single point with density of states (8 atoms, 243 k-points, 1,944-point k-mesh for the density of states): 22 s on 16 vCPUs (AMD EPYC).", "Together these used 84 vCPU-minutes."]}}